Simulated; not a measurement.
{"formula": "BiCo4O8", "space_group": "C2/m", "property": "electric field gradients and quadrupole couplings", "method": {"name": "r²SCAN+U (U = 2.3 eV on Co)", "program": "dft", "known_error": "In our tests on 74 crystals, none a known magnet or with a U, 83 quadrupole couplings lay typically 10% from the measured ones, but small ones can be far off, and in four salts with nearly degenerate d orbitals Fe's Mössbauer splittings were mostly 1.6 to 3 times too large."}, "notes": ["The gradients are for atoms at rest. Vzz is the tensor's principal value of largest size. A coupling is the size of eQVzz/h, for the isotope's tabulated quadrupole moment Q (Stone, IAEA, INDC(NDS)-0833, 2021, and for Bi arXiv:2503.19488). A site's number counts its element's sites in the structure's order. The gradients are calculated with harder PAW data than usual, which can change the gradients at elements other than Bi by about a tenth.", "Spin–orbit coupling is left out, which can move the gradients at and beside Bi. In our tests it moved some heavy elements' by next to nothing, and Bi's in Bi₂Se₃ by over half.", "The gradients are those of the magnetic state, whose order, uneven filling of the orbitals or slight distortion can give a site a gradient or an asymmetry that the structure's symmetry forbids. Where it makes a site's atoms differ, the largest is given. An NQR line leaves out the hyperfine field of that order, which would split it.", "The remaining notes are on the crystal's structure and ground state.", "In our tests on oxides, the gap in r²SCAN with a U missed measured ones by 0.5 eV on average, and was about as often too wide as too narrow.", "r²SCAN+U can choose the wrong magnetic order, or give one to a crystal that really has none.", "With a U, an order of the d orbitals can distort a crystal far more than it really does."], "caution": "Some of these results are doubtful; see the notes after them.", "structure": {"cell": {"a": 9.718, "b": 5.641, "c": 6.44, "beta": 121.09}, "sites": [["Bi", "2a", 0, 0, 0], ["Co", "2c", 0, 0, 0.5], ["Co", "2d", 0, 0.5, 0.5], ["Co", "4f", 0.25, 0.25, 0.5], ["O", "4i", 0.2219, 0, 0.6711], ["O", "4i", 0.2695, 0, 0.3181], ["O", "8j", 0.0209, 0.2459, 0.3185]], "relaxed_in": "r²SCAN+U (U = 2.3 eV on Co)", "starting_structure": "a calculated one from the Alexandria database"}, "values": {"sites": {"Bi": {"Vzz_1e21_V_per_m2": -28.4, "asymmetry": 0.46, "Vzz_axis": "at 30° to its shortest bond (to O)", "isotope": "209Bi", "quadrupole_coupling_size_MHz": 290, "highest_NQR_line_MHz": 47.5}, "Co1": {"Vzz_1e21_V_per_m2": 12.4, "asymmetry": 0.73, "isotope": "59Co", "quadrupole_coupling_size_MHz": 126, "highest_NQR_line_MHz": 25.4}, "Co2": {"Vzz_1e21_V_per_m2": 1.42, "asymmetry": 0.42, "isotope": "59Co", "quadrupole_coupling_size_MHz": 14.4, "highest_NQR_line_MHz": 3.02}, "Co3": {"Vzz_1e21_V_per_m2": -2.55, "asymmetry": 0.83, "isotope": "59Co", "quadrupole_coupling_size_MHz": 25.9, "highest_NQR_line_MHz": 5.14}, "O1": {"Vzz_1e21_V_per_m2": 3.69, "asymmetry": 0.51, "isotope": "17O", "quadrupole_coupling_size_MHz": 2.28, "highest_NQR_line_MHz": 0.655}, "O2": {"Vzz_1e21_V_per_m2": 2.75, "asymmetry": 0.92, "isotope": "17O", "quadrupole_coupling_size_MHz": 1.7, "highest_NQR_line_MHz": 0.456}, "O3": {"Vzz_1e21_V_per_m2": -3.11, "asymmetry": 0.16, "isotope": "17O", "quadrupole_coupling_size_MHz": 1.93, "highest_NQR_line_MHz": 0.575}}}, "ground_state": {"method": "r²SCAN+U", "program": "dft", "energy_above_hull_meV_per_atom": 110, "magnetic_order": "ferromagnetic"}, "notes_on_the_results": {"notes": ["By Löwdin's projections, Bi's p orbital along the axis of Vzz holds 0.53 electrons, and the two across it 0.44 each on average. These counts move charge from anions to cations, so they compare only between sites with like neighbours, and to about 0.03 electron. In our tests an imbalance of under 0.2 electron followed the gradient poorly.", "Where the asymmetry is near 1, Vzz's sign and axis say little.", "The remaining notes are on the crystal's structure and ground state.", "The crystal's relaxation began in space group R-3m with 13 atoms in the primitive cell, and didn't keep that symmetry.", "The electrons with a U may settle in several states, and this is the lowest that a search found in this cell."]}, "run_times": {"this_property": ["r²SCAN+U single point with electric field gradients (13 atoms, 288 k-points, spin-polarised, 800 eV cutoff): 76 s on 16 vCPUs (AMD EPYC).", "r²SCAN+U single point (13 atoms, 288 k-points, spin-polarised): 53 s on 16 vCPUs (AMD EPYC).", "Together these used 34 vCPU-minutes."]}}